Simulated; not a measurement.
{"formula": "CsCuMnSe2", "space_group": "Cmme", "property": "band gap", "method": {"name": "HSE06, without phonons or spin–orbit coupling", "program": "dft", "known_error": "In our tests on 44 magnetic insulators of 3d metals, HSE06 missed the measured gap, mostly an edge of absorption, by 0.7 eV on average, and was usually too wide."}, "notes": ["Whether the gap is direct is judged in the zone of the magnetic cell, which is twice as large as the crystal's primitive cell and folds its bands.", "Excitations within a partly filled d shell can absorb light far below this gap.", "The remaining notes are on the crystal's structure and ground state.", "r²SCAN+rVV10 can choose the wrong magnetic order, or give one to a crystal that really has none."], "structure": {"cell": {"a": 6.074, "b": 14.586, "c": 6.013}, "sites": [["Cs", "4g", 0, 0.25, 0.2324], ["Cu", "4c", 0, 0, 0], ["Mn", "4b", 0.25, 0, 0.5], ["Se", "8m", 0, 0.1048, 0.7218]], "relaxed_in": "r²SCAN+rVV10", "starting_structure": "a calculated one from the Alexandria database"}, "values": {"band_gap_eV": 2.85, "gap_type": "direct", "least_direct_gap_eV": 2.85}, "ground_state": {"method": "r²SCAN+rVV10", "program": "dft", "energy_above_hull_meV_per_atom": 24, "band_gap_eV": 1.86, "magnetic_order": "antiferromagnetic"}, "run_times": {"this_property": ["HSE06 single point with band energies (20 atoms, 24 k-points, bands at 3 k-points, spin-polarised): 96 s on 32 vCPUs (Intel Xeon)."]}}